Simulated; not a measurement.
{"formula": "Be5Te3Se2", "space_group": "I-4m2", "property": "doping limits", "method": {"name": "r²SCAN supercells of the charged native defects, at one k-point, corrected for their size, and set against HSE06's band edges", "program": "VASP 6.6.1, with our DFT code for the band edges and the permittivity, and pydefect 0.10.1 for the correction", "known_error": "Where two crystals' limits differed by 0.75 eV or more, the one with the lower value had reached the higher measured carrier density in 26 of 26 p-type pairs, mostly against three oxides, and 36 of 47 n-type ones, and in wide gaps the limits can be too hopeful by 0.7 eV or more."}, "notes": ["The limits are from vacancies of Be, Te and Se; interstitial Be, Te and Se; the antisites Se on Be, Te on Be, Be on Se and Be on Te. Net charges are in brackets, with any spin. With its electrons paired, each is taken at its usual charges, or, if it has none, at growing charges of both signs, up to one that is too great for it, and beyond 4 only as far as its ions' full charges lead. Unpaired electrons are tried where one of those states has a level for them. A listed state needn't be the defect's stable one anywhere in the gap, and at a high charge may include carriers that the host traps beside it. The supercell has 90 atoms, and its images lie 11.6 Å apart. There, at one mean-value k-point, away from Γ, VASP relaxed 73 defect structures with PBEsol, and then, with r²SCAN, each defect's best at each charge that it held. A relaxation stops, often at its first step in the second functional, once it is predicted to gain under 4 meV more in the first or 8 meV in the second, and that gain is counted. One that runs out of steps may have up to 50 meV left. The size correction (after Kumagai and Oba) uses a static permittivity of 8.0 to 8.2 by axis.", "A limit is the Fermi level at which the first of these native defects costs nothing, and says nothing of whether a dopant dissolves or is shallow.", "The remaining notes are on the crystal's structure and ground state.", "The gap in r²SCAN is typically 20 to 30% too narrow, by our tests.", "With spin–orbit coupling a gap in r²SCAN is usually too narrow, so it needn't be nearer the real one than the gap without."], "caution": "Some of these results are doubtful; see the notes after them.", "structure": {"cell": {"a": 3.871, "c": 27.197}, "sites": [["Be", "2a", 0, 0, 0], ["Be", "4e", 0, 0, 0.1968], ["Be", "4e", 0, 0, 0.4098], ["Te", "2c", 0, 0.5, 0.25], ["Te", "4f", 0, 0.5, 0.6437], ["Se", "4f", 0, 0.5, 0.0451]], "relaxed_in": "r²SCAN", "starting_structure": "a calculated one, made by putting other elements into a structure from the Materials Project or the Crystallography Open Database and relaxing it with the learned potential PET-OMat"}, "values": {"host_band_gap_eV": 2.66, "p_type_limit_above_valence_band_eV": -0.84, "n_type_limit_below_conduction_band_eV": 0.55, "growth_for_these_limits": "the best for each doping"}, "ground_state": {"method": "r²SCAN", "program": "our DFT code", "energy_above_hull_meV_per_atom": 34, "magnetic_order": "none"}, "notes_on_the_results": {"notes": ["Aligned by the mean electrostatic potential, HSE06's valence-band top lies 0.30 eV below r²SCAN's, and its conduction-band bottom 0.03 eV above r²SCAN's, whose gap is 2.33 eV with the supercell's settings. These values leave out spin–orbit coupling, which narrows the ground state's gap by 0.27 eV. The chemical potentials are bounded by the crystal's competing phases, calculated in our DFT code with r²SCAN at 0 K. Any lower form of its own formula is ignored. These energies put the crystal 34 meV per atom above its competing phases of other formulas, so it is taken as level with them, which narrows the chemical potentials' range or fixes them.", "p-type limit: −0.84 eV, counted from the valence-band top into the gap, and so inside the band. Only with the Fermi level there would the Se vacancy (2+) cost nothing. This is with chemical potentials, counted from the elements at 0 K, of −0.93 eV for Be, 0.00 eV for Te and −0.95 eV for Se, in equilibrium with elemental Te, solid BeSe from the Materials Project and solid BeTe from the Materials Project.", "In that growth, with the Fermi level at the valence-band top, the formation energies, in the order in which the donors would pin it, are 1.68 eV for the Se vacancy (2+), 1.87 eV for interstitial Be (2+), 2.01 eV for the Te vacancy (2+), 2.15 eV for Te on Be (2+), 2.54 eV for Se on Be (2+), 5.18 eV for Be on Te (4+), 5.20 eV for Be on Se (4+), 5.09 eV for Be on Se (3+, spin 1/2), 5.47 eV for Be on Te (3+, spin 1/2), 4.66 eV for Be on Se (2+), 4.71 eV for Be on Te (2+), 2.57 eV for Te on Be (+, spin 1/2), 2.81 eV for Se on Be (+, spin 1/2), 2.96 eV for the Se vacancy (+, spin 1/2), 3.15 eV for the Te vacancy (+, spin 1/2), 3.62 eV for interstitial Be (+, spin 1/2), 5.42 eV for Be on Te (+, spin 1/2) and 5.65 eV for Be on Se (+, spin 1/2). Where a defect costs more at a greater charge, by these energies it never takes that charge with the Fermi level in the gap. Around the Se vacancy (2+), its 4 nearest Be (at first 2.29 Å away) move about 0.6 Å outwards.", "n-type limit: 0.55 eV, counted from the conduction-band bottom into the gap. With the Fermi level there, the Be vacancy (2−) costs nothing. This is with chemical potentials, counted from the elements at 0 K, of 0.00 eV for Be, −0.93 eV for Te and −1.88 eV for Se, in equilibrium with elemental Be, solid BeSe from the Materials Project and solid BeTe from the Materials Project.", "In that growth, with the Fermi level at the conduction-band bottom, the formation energies, in the order in which the acceptors would pin it, are −1.10 eV for the Be vacancy (2−), 4.63 eV for Be on Te (4−), 3.67 eV for Be on Te (3−, spin 1/2), 4.01 eV for the Se vacancy (3−, spin 1/2), 4.30 eV for Be on Se (3−, spin 1/2), 2.99 eV for the Te vacancy (2−), 3.07 eV for the Se vacancy (2−), 3.32 eV for Be on Te (2−), 3.54 eV for Be on Se (2−), 4.18 eV for interstitial Se (2−), 5.02 eV for interstitial Te (2−), 3.17 eV for the Te vacancy (−, spin 1/2), 3.37 eV for the Se vacancy (−, spin 1/2), 3.52 eV for Be on Se (−, spin 1/2), 3.81 eV for Be on Te (−, spin 1/2), 4.97 eV for interstitial Se (−, spin 1/2) and 5.21 eV for interstitial Te (−, spin 1/2). Where a defect costs more at a greater charge, by these energies it never takes that charge with the Fermi level in the gap. Around the Be vacancy (2−), its 4 nearest Se (at first 2.29 Å away) move about 0.05 Å outwards.", "HSE06 often falls short in a gap this wide. DD-RSH-CAM, a hybrid whose exact exchange follows the crystal's screening in r²SCAN, puts the band edges 3.0 eV apart, by our DFT code and without spin–orbit coupling. With its edges in place of HSE06's, the same defects would give a p-type limit of −0.75 eV and an n-type limit of 0.76 eV. In our tests on four oxides and nitrides, published n-type limits lay within about 0.2 eV of DD-RSH-CAM's, and three p-type ones between the two hybrids'.", "Se on Be (4+), Se on Be (3+), Te on Be (4+), Te on Be (3+) and the Be vacancy (−) are left out, since each doesn't hold that charge here, and takes electrons from the valence band or from distant atoms. Be on Se (4−) is left out, since it doesn't hold that charge here, and gives electrons to the conduction band or to distant atoms. Whether a defect holds a charge was tested only in PBEsol or r²SCAN, so a state that is left out might be held with the Fermi level between r²SCAN's band edge and HSE06's. The p-type limit lies beyond r²SCAN's own band edge, so such a state could pin the Fermi level sooner. A hole or an electron in a wide orbital that is made of a band's own states is taken to move with that band's edge from r²SCAN to HSE06. The formation energies above include that change, which is 0.03 eV for the Se vacancy (3−, spin 1/2). Far inside a band, a charge state that wasn't calculated can form first. So may one that the defect doesn't hold at the band's edge. Such a limit can therefore be too hopeful, by up to about 1 eV."]}, "run_times": {"this_property": ["Our DFT code, r²SCAN single point (10 atoms, 49 k-points): 9 s on 4 vCPUs (AMD EPYC).", "Our DFT code, HSE06 single point with band energies (10 atoms, 49 k-points, bands at 3 k-points): 67 s on 16 vCPUs (AMD EPYC).", "Our DFT code, r²SCAN single point with band energies (10 atoms, 144 k-points, bands at 4 k-points): 11 s on 4 vCPUs (AMD EPYC).", "Our DFT code, r²SCAN DFPT Γ-point phonons, permittivity and Born charges with their ground state (10 atoms, 81 k-points, further k-points of its own for the field's response): 34 s on 16 vCPUs (AMD EPYC).", "pydefect, finite-size charge corrections, 108 runs: 2 to 4 s each on 4 vCPUs, summing to 5.0 min.", "Our DFT code, r²SCAN DFPT permittivity and Born charges with their ground state (10 atoms, 81 k-points, further k-points of its own for the field's response): 16 s on 16 vCPUs (AMD EPYC).", "Our DFT code, RPA@r²SCAN dielectric matrix at one q-point with its ground state (10 atoms, 9 k-points, 850 empty bands, 150 eV screening cutoff): 33 s on 16 vCPUs (AMD EPYC).", "Our DFT code, DD-RSH-CAM single point (10 atoms, 49 k-points): 44 s on 16 vCPUs (AMD EPYC).", "Our DFT code, DD-RSH-CAM's screened stand-in single point with band energies (10 atoms, 49 k-points, bands at 3 k-points): 72 s on 16 vCPUs (AMD EPYC).", "Its runs, timed or not, include those on the perfect crystal, and any on an element, but not those behind its hull of competing phases."]}}